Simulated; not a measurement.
{"formula": "LaB6", "space_group": "Pm-3m", "property": "relaxed structure and ground state", "method": {"name": "r²SCAN+rVV10", "program": "dft", "in_general": "The crystal is relaxed with density functional theory in a plane-wave PAW code, using r²SCAN+rVV10, with spin. That is r²SCAN, a meta-GGA functional, with the nonlocal rVV10 term for dispersion forces. DFT starts from a learned potential's guess (PET-MAD or PET-OMat) where that lies near the starting structure, and from the starting structure too where the guess goes far. A few collinear magnetic orders are tried wherever a moment survives, and the relaxation keeps the starting symmetry unless such an order lowers it. All this is at 0 K, for perfectly ordered crystals, without zero-point energy, spin–orbit coupling or a Hubbard U."}, "structure": {"cell": {"a": 4.147}, "sites": [["La", "1a", 0, 0, 0], ["B", "6f", 0.1999, 0.5, 0.5]], "relaxed_in": "r²SCAN+rVV10", "starting_structure": "a measured one from the Crystallography Open Database", "before_relaxation": {"space_group": "Pm-3m", "cell": {"a": 4.157}, "sites": [["La", "1a", 0, 0, 0], ["B", "6f", 0.1985, 0.5, 0.5]]}}, "values": {"volume_Å3_per_atom": 10.19, "density_g_per_cm3": 4.74, "formation_energy_eV_per_atom": -0.634, "cohesive_energy_eV_per_atom": 6.64, "band_gap_eV": 0.0, "magnetic_order": "none"}, "measured": ["Measured at an unlisted temperature: a = 4.157 Å (source paper unknown; COD 2104747). The relaxed volume is 0.7% smaller. In the measured cell, the relaxed fractional coordinates put every atom within 0.01 Å of its measured place."], "notes_on_the_results": {"notes": ["Relaxed LaB₆: space group Pm-3m, 7 atoms in the primitive cell, 10.19 Å³ per atom, 4.74 g/cm³", "Neighbours: La has 24 B at 3.05 Å. B has 5 B (1 at 1.66 and 4 at 1.76 Å) and 4 La at 3.05 Å.", "Formation energy: −0.634 eV per atom, from double hcp La (space group P6_3/mmc) and α-rhombohedral B (space group R-3m).", "Magnetism: no moments survive from a start with parallel spins.", "Band gap (r²SCAN+rVV10): none, so it is a metal. The density of states at the Fermi level, averaged over about 0.1 eV, is 0.11 per eV per atom."]}, "run_times": {"this_calculation": ["r²SCAN+rVV10 single point, 4 runs (7 atoms): from 2 s (500 k-points, light settings) to 6 s (128 k-points, spin-polarised) on 4 vCPUs (AMD EPYC), summing to 14 s.", "r²SCAN+rVV10 relaxation (7 atoms, 500 k-points, 5 steps): 7 s on 4 vCPUs (AMD EPYC).", "r²SCAN+rVV10 single point with band energies (7 atoms, 686 k-points, bands at 118 k-points): 4 s on 4 vCPUs (AMD EPYC).", "Together these used 1.7 vCPU-minutes."]}}